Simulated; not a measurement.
{"formula": "In2CrF8", "space_group": "C2/m", "property": "effective masses", "method": {"name": "r²SCAN+U without spin–orbit coupling or phonons, as the bare bands' conductivity masses, averaged over each edge's carriers at 300 K", "program": "The DFT code and BoltzTraP2 26.3.1"}, "notes": ["A carrier's mass is the harmonic mean over directions.", "The distance to the next band is the least at one k-point, among the states within 0.1 eV of the edge.", "A density-of-states mass is that of one band with both spins which would hold as many carriers.", "Spin–orbit coupling on its heavy atoms can change the masses markedly.", "The moments are held in their order, which a real crystal may have lost at 300 K. Another order, even of nearly the same energy, can halve or double a heavy mass.", "Values are capped at 50 mₑ. A heavier mass is only rough, and the interpolation's noise can make it far too light.", "These masses can depend strongly on the U, and with the same U two codes differed by a quarter in one of our tests. Real carriers in such a crystal may hop as small polarons, which are left out.", "Coordinates of k are in the reciprocal axes of the conventional cell.", "The remaining notes are on the crystal's structure and ground state.", "In our tests on five chlorides and bromides, the gap in r²SCAN with a U was up to 1.5 eV too narrow. We have tested no fluoride, whose gap may be several eV too narrow.", "r²SCAN+U can choose the wrong magnetic order, or give one to a crystal that really has none."], "caution": "Some of these results are doubtful; see the notes after them.", "structure": {"cell": {"a": 8.824, "b": 6.643, "c": 5.141, "beta": 102.92}, "sites": [["In", "4i", 0.3194, 0, 0.5637], ["Cr", "2a", 0, 0, 0], ["F", "4i", 0.1652, 0, 0.8078], ["F", "4i", 0.4383, 0, 0.2517], ["F", "8j", 0.1459, 0.1924, 0.3046]], "relaxed_in": "r²SCAN+U (U = 1 eV on Cr)", "starting_structure": "a calculated one from the Alexandria database"}, "values": {"electron_mass_mₑ": 0.52, "electron_masses_by_direction_mₑ": {"along b": 0.48, "at 4° from a": 0.52, "at 4° from the normal to the ab plane": 0.58}, "electron_density_of_states_mass_mₑ": 0.33, "effective_density_of_conduction_states_at_300_K_per_cm3": 4.7e+18, "conduction_bottom_at": "Γ", "distance_to_the_next_conduction_band_of_its_spin_eV": 1.87, "distance_to_the_conduction_bottom_of_the_other_spin_eV": 0.17, "hole_mass_mₑ": 3.6, "hole_masses_by_direction_mₑ": {"at 24° from [101]": 1.7, "along b": 3.8, "at 6° from [10−1]": "over 50"}, "hole_density_of_states_mass_mₑ": 5.4, "effective_density_of_valence_states_at_300_K_per_cm3": 3.2e+20, "valence_top_at": "zone-boundary point k = (1, 0, 0)", "distance_to_the_next_valence_band_of_its_spin_eV": 0.96, "distance_to_the_valence_top_of_the_other_spin_eV": "over 3"}, "ground_state": {"method": "r²SCAN+U", "program": "dft", "energy_above_hull_meV_per_atom": 61, "magnetic_order": "ferromagnetic", "kind_of_order_is_decided_in_this_method": false}, "notes_on_the_results": {"notes": ["Holes, whose edge lies at the zone-boundary point k = (1, 0, 0): 1.74 mₑ at 24° from [101], 3.77 along b and 640 at 6° from [10−1], with a harmonic mean of 3.56. Their density-of-states mass, that of one band with both spins which would hold as many carriers as all their valleys do, is 5.44 mₑ. At the edge's own wavevector, the next band of its spin lies 1.08 eV lower. Among the states within 0.1 eV of the edge, that vertical distance falls to about 0.96 eV. The other spin's edge lies about 4.89 eV lower.", "The gap of these bands, 0.35 eV, is well under HSE06's, 1.69, but HSE06 can overstate the gaps of such compounds, so either may be the nearer.", "The real crystal may be a metal, without these band edges.", "The remaining notes are on the crystal's structure and ground state.", "The magnetic order is undecided, since the lowest states are too close to rank with confidence.", "The gap depends on the order: in r²SCAN+U and on the same k-points, another state, with opposed spins and no net moment, has a gap that is 0.17 eV wider."], "on_the_method": {"known_error": "We have no test on magnets or on bands as narrow as its holes', whose masses depend strongly on the functional and the U, and whose real carriers often hop as small polarons."}}, "run_times": {"this_property": ["r²SCAN+U single point with band energies, 5 runs (11 atoms, 240 k-points, spin-polarised): from 15 s (bands at 114 k-points) to 26 s (bands at 320 k-points) on 16 vCPUs (AMD EPYC), summing to 1.7 min.", "BoltzTraP2, band interpolation and Boltzmann transport (11 atoms, 3 bands, 516 irreducible k-points): 7 s on 4 vCPUs (AMD EPYC).", "Together these used 28 vCPU-minutes."]}}